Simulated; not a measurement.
{"formula": "Ca3Cu2V3O12", "space_group": "Fddd", "property": "magnetic moments under pressure", "method": {"name": "r²SCAN+U (U = 1 eV on V), from cells of slightly less and more volume with the shape and atoms relaxed, at 0 K", "program": "dft", "known_error": "In our tests of r²SCAN on three strongly magnetic metals, the net moment's fall with pressure was within 12% of the measured one in two of them, but three times too small in YFe₂, and in 29 crystals whose d ln m/d ln V was 1 or more, another meta-GGA found no magnetic order in half, and typically differed by a factor of two in the rest."}, "notes": ["The remaining notes are on the crystal's structure and ground state.", "r²SCAN binds monovalent Cu in oxides too weakly against divalent Cu and the metal, by about 0.1 eV for each Cu atom in our test against measurement. So it makes Cu₂O unstable against CuO and Cu, though the real one is stable.", "r²SCAN+U can choose the wrong magnetic order, or give one to a crystal that really has none."], "caution": "The crystal's structure or ground state is in some doubt; see the notes after the results.", "structure": {"origin_choice": 2, "cell": {"a": 12.437, "b": 17.416, "c": 17.641}, "sites": [["Ca", "8a", 0.125, 0.125, 0.125], ["Ca", "8b", 0.125, 0.125, 0.625], ["Ca", "32h", 0.0031, 0.0612, 0.3142], ["Cu", "16c", 0, 0, 0], ["Cu", "16d", 0.5, 0.5, 0.5], ["V", "16e", 0.3737, 0.125, 0.125], ["V", "32h", 0.0047, 0.3151, 0.0596], ["O", "32h", 0.0366, 0.3554, 0.3013], ["O", "32h", 0.039, 0.3011, 0.8534], ["O", "32h", 0.0537, 0.0615, 0.8975], ["O", "32h", 0.0576, 0.3426, 0.6916], ["O", "32h", 0.0855, 0.0488, 0.7385], ["O", "32h", 0.0986, 0.0075, 0.2059]], "relaxed_in": "r²SCAN+U (U = 1 eV on V)", "starting_structure": "a calculated one from the Materials Project"}, "values": {"log_moment_slope_with_log_volume": -0.61, "hydrostatic_bulk_modulus_GPa": 114}, "ground_state": {"method": "r²SCAN+U", "program": "dft", "energy_above_hull_meV_per_atom": 10, "magnetic_order": "ferromagnetic", "kind_of_order_is_decided_in_this_method": false}, "notes_on_the_results": {"notes": ["With 2% less and more volume (steps of 0.02 in ln V), and the shape and atoms relaxed, in the same magnetic order, the pressure changes by +2.41 and −2.17 GPa, which is a bulk modulus of 114 GPa. Each 1% of volume changes a by 0.34%, b by 0.30% and c by 0.36%.", "The integral of the spin density's size, which is 0.07 μB per atom, changes by +1.22% when squeezed and by −1.23% when stretched, so d ln m/d ln V is −0.61. The net moment doesn't change.", "The remaining notes are on the crystal's structure and ground state.", "The crystal's relaxation began in space group Ia-3d with 80 atoms in the primitive cell, and didn't keep that symmetry.", "The magnetic order is undecided, since the lowest states are too close to rank with confidence.", "The ground state's Fermi level lies about 0.3 eV below a gap of about 1.0 eV, with 4 holes between them for every 80 atoms.", "The crystal comes out as a metal with its U, which suits insulators: a U favours moments, and an order of charges or orbitals that would open a gap can be missed."]}, "run_times": {"this_property": ["r²SCAN+U relaxation in a fixed cell, 6 runs (160 atoms, 48 k-points, spin-polarised): from 15 min (4 steps) to 34 min (8 steps) on 32 vCPUs (Intel Xeon), summing to 2.2 h."]}}